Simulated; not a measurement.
{"formula": "MgZrInAl", "space_group": "Pmmm", "property": "Bader charges", "method": {"name": "r²SCAN, with Bader's analysis of the density", "program": "our DFT code", "known_error": "In our tests on over 100 crystals, our DFT code's and VASP's mean charges of an element differed by 0.01 e in the median, and by about 0.3 e at most, in perchlorates, where our DFT code's match a calculation with all the electrons."}, "notes": ["A Bader charge is not an oxidation state: in a salt it's usually smaller, and in an alloy it also counts how the atoms share the space.", "Our own script averages the atoms' charges, and gives any maximum of the density on a bond between two like atoms of a non-metal or metalloid to those atoms.", "Electrons between the atoms, as in an electride, count as an atom's unless the density has a maximum there."], "structure": {"cell": {"a": 4.223, "b": 4.272, "c": 4.398}, "sites": [["Mg", "1a", 0, 0, 0], ["Zr", "1g", 0, 0.5, 0.5], ["In", "1f", 0.5, 0.5, 0], ["Al", "1d", 0.5, 0, 0.5]], "relaxed_in": "r²SCAN", "starting_structure": "a calculated one from the Alexandria database"}, "values": {"mean_charges_e": {"Mg": 1.49, "Zr": 0.73, "In": -1.38, "Al": -0.85}, "mean_basin_volumes_Å3": {"Mg": 6.3, "Zr": 19.6, "In": 29.4, "Al": 24.0}}, "ground_state": {"method": "r²SCAN", "program": "our DFT code", "energy_above_hull_meV_per_atom": 48, "magnetic_order": "none"}, "run_times": {"this_property": ["Our DFT code, r²SCAN single point with Bader charges (4 atoms, 2,662 k-points): 18 s on 4 vCPUs (AMD EPYC)."]}}